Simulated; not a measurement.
{"formula": "NaTi2(PO4)3", "space_group": "R-3c", "property": "effective masses", "method": {"name": "r²SCAN without spin–orbit coupling or phonons, as the bare bands' conductivity masses, averaged over each edge's carriers at 300 K", "program": "The DFT code and BoltzTraP2 26.3.1"}, "notes": ["A carrier's mass is the harmonic mean over directions.", "The distance to the next band is the least at one k-point, among the states within 0.1 eV of the edge.", "Coordinates of k are in the reciprocal axes of the conventional cell.", "The remaining notes are on the crystal's structure and ground state.", "The gap in r²SCAN is typically 20 to 30% too narrow, by our tests."], "caution": "Some of these results are doubtful; see the notes after them.", "structure": {"cell": {"a": 8.541, "c": 21.722}, "sites": [["Na", "6b", 0, 0, 0], ["Ti", "12c", 0, 0, 0.1441], ["P", "18e", 0.2877, 0, 0.25], ["O", "36f", 0.0187, 0.1952, 0.1923], ["O", "36f", 0.0269, 0.1914, 0.913]], "relaxed_in": "r²SCAN", "starting_structure": "a calculated one from the Materials Project"}, "values": {"electron_mass_mₑ": 15, "electron_masses_by_direction_mₑ": {"in the ab plane": 16, "along c": 15}, "electron_density_of_states_mass_mₑ": 17, "effective_density_of_conduction_states_at_300_K_per_cm3": 1.7e+21, "conduction_bottom_at": "near k = (0.17, 0.17, 0)", "distance_to_the_next_conduction_band_eV": 0.0, "hole_mass_mₑ": 1.9, "hole_masses_by_direction_mₑ": {"in the ab plane": 1.4, "along c": 5.8}, "hole_density_of_states_mass_mₑ": 2.2, "effective_density_of_valence_states_at_300_K_per_cm3": 8.1e+19, "valence_top_at": "Γ", "distance_to_the_next_valence_band_eV": 0.09}, "ground_state": {"method": "r²SCAN", "program": "dft", "energy_above_hull_meV_per_atom": 0, "magnetic_order": "none"}, "notes_on_the_results": {"notes": ["The remaining notes are on the crystal's structure and ground state.", "Learned potentials relaxed some other structures of this formula and put them higher, and DFT didn't calculate them, so one may still be lower."], "on_the_method": {"known_error": "We have no test on bands as narrow as its electrons', whose masses depend strongly on the functional, and whose real carriers often hop as small polarons, while in our tests the holes' masses of nine semiconductors were 13% off HSE06's."}}, "run_times": {"this_property": ["r²SCAN single point with band energies, 5 runs (36 atoms, 3×3×3 k-mesh): from 14 s (bands at 19 k-points) to 51 s (bands at 320 k-points) on 16 vCPUs (AMD EPYC), summing to 2.7 min.", "r²SCAN single point with band energies (36 atoms, 3×3×3 k-mesh, bands at 1 k-point): 13 s on 4 vCPUs (AMD EPYC).", "BoltzTraP2, band interpolation and Boltzmann transport (36 atoms, 15 bands, 216 irreducible k-points): 6 s on 4 vCPUs (AMD EPYC).", "Together these used 44 vCPU-minutes."]}}